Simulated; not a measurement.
{"formula": "Sb2F7", "space_group": "P2_1/m", "property": "point defect", "of": {"defect": "F vacancy", "site": ["F", "2e", 0.8511, 0.25, 0.7868]}, "method": {"name": "HSE06 supercell at one k-point, with the atoms held where r²SCAN+rVV10 left them after a search in PBEsol, and corrected for its size", "program": "VASP 6.6.1, with our DFT code for the band gap and the permittivities, and pydefect 0.10.1 for the correction", "known_error": "Seven anion vacancies' levels were 0.5 eV from measured ones on average."}, "notes": ["VASP then ran HSE06 on four of the defect's structures and on the perfect cell, with the atoms held. Those are the states that were stable in r²SCAN or might become so, and the hybrid hasn't tested any other charge. The valence-band top is the perfect cell's highest level, moved by r²SCAN's step from its k-point to the true top, and the gap of 5.3 eV is HSE06's by our DFT code. These values leave out spin–orbit coupling, which hardly changes the ground state's gap.", "The remaining notes are on the crystal's structure and ground state.", "The gap of a halide in r²SCAN+rVV10 is typically 25 to 35% too narrow, by our tests."], "caution": "Some of these results are doubtful; see the notes after them.", "structure": {"cell": {"a": 4.664, "b": 10.726, "c": 10.687, "beta": 95.44}, "sites": [["Sb", "2e", 0.0788, 0.25, 0.4776], ["Sb", "2e", 0.6478, 0.25, 0.0795], ["Sb", "4f", 0.3055, 0.5608, 0.2274], ["F", "2e", 0.3424, 0.25, 0.624], ["F", "2e", 0.3667, 0.25, 0.935], ["F", "2e", 0.8087, 0.25, 0.3344], ["F", "2e", 0.8511, 0.25, 0.7868], ["F", "4f", 0.0905, 0.0091, 0.7829], ["F", "4f", 0.1367, 0.6246, 0.4476], ["F", "4f", 0.2434, 0.5803, 0.0414], ["F", "4f", 0.2955, 0.1241, 0.4062], ["F", "4f", 0.367, 0.129, 0.1512]], "relaxed_in": "r²SCAN+rVV10", "starting_structure": "a calculated one from the Materials Project"}, "values": {"host_band_gap_eV": 5.35, "stable_charges": null, "transition_levels": [{"charges": "+1/-1", "above_valence_band_eV": null, "below_conduction_band_eV": null}]}, "ground_state": {"method": "r²SCAN+rVV10", "program": "our DFT code", "energy_above_hull_meV_per_atom": 0, "magnetic_order": "none"}, "notes_on_the_results": {"notes": ["From another starting structure this defect rearranged the whole cell, so a lower form exists, its energies are upper limits, and its levels may be wrong.", "Charges from +3 to −1 were calculated, in a supercell of 108 atoms whose images lie 10.7 Å apart. There, at one mean-value k-point, away from Γ, VASP relaxed 16 defect structures with PBEsol, and then, with r²SCAN+rVV10, the best at each charge that the defect held. A relaxation stops, often at its first step in the second functional, once it is predicted to gain under 4 meV more in the first or 8 meV in the second, and that gain is counted. One that runs out of steps may have up to 50 meV left. The size correction (after Kumagai and Oba) uses a static permittivity of 5 to 45 by axis. Of three sites it is on the one that is lowest at a charge of +1, by 0.10 and 1.38 eV in PBEsol. Its other charges were started only there, and on another site its levels may differ. Of the nine sites that F has, only three were calculated.", "The study in r²SCAN has these doubts. At a charge of −1, but for the move of the conduction-band bottom to HSE06's, electrons are bound hardly more deeply than in the perfect crystal, if at all, and may lie on the host. So that charge isn't counted. Whether a charge more negative than +1 is stable isn't known, since that turns on an energy that this method can't give. The hybrid ran only on its structures, so a level beside a charge of −1 isn't settled here either.", "As the Fermi level rises through the gap, the defect's charge seems to go from +1 to −1. (+1/−1) isn't settled, and came out 3.12 eV above the valence-band top and 2.23 eV below the conduction-band bottom. It takes more than one electron at once (negative U), and there the charge 0 lies 0.81 eV higher.", "Counting from the valence-band top, the study from r²SCAN+rVV10's energies, in the same gap, has (+1/−1) at 3.03 eV. Not all of that study's levels are settled.", "At a charge of +1, its 2 nearest Sb (at first 2.16 Å away) move about 0.35 Å outwards. At a charge of −1, its 2 nearest Sb (at first 2.16 Å away) move about 0.2 Å outwards.", "HSE06 often makes so wide a gap too narrow, by a few tenths of an eV or, in the widest, by over 2 eV, so levels may lie further from one edge or both than is given, and one just inside the true gap may be missed."]}, "run_times": {"this_property": ["Our DFT code, r²SCAN single point, 2 runs (36 atoms): 13 s (20 k-points) and 61 s (72 k-points) on 4 vCPUs.", "Our DFT code, r²SCAN single point with band energies (36 atoms, 20 k-points, bands at 75 k-points): 3 s on one H100 GPU.", "Our DFT code, r²SCAN single point with band energies, 2 runs (36 atoms): 31 s (20 k-points, bands at 10 k-points) and 81 s (48 k-points, bands at 4 k-points) on 4 vCPUs.", "Our DFT code, HSE06 single point (36 atoms, 12 k-points): 99 s on 16 vCPUs (AMD EPYC).", "Our DFT code, r²SCAN DFPT Γ-point phonons, permittivity and Born charges with their ground state (36 atoms, 20 k-points, further k-points of its own for the field's response): 93 s on 16 vCPUs (AMD EPYC).", "pydefect, finite-size charge corrections, 24 runs: 2 to 5 s each on 4 vCPUs (Intel Xeon), summing to 64 s.", "Its runs, timed or not, include those on the perfect crystal, and the semilocal search for the defect's structures."]}}